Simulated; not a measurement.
{"formula": "Sr2CaF6", "space_group": "Immm", "property": "dielectric response", "method": {"name": "r²SCAN perturbation theory, at 0 K", "program": "dft", "known_error": "In our tests against measurements, in r²SCAN, electronic permittivities of main-group and closed-shell compounds were typically 4% too high (65 crystals), and static ones under 20 were 4% off (85, mostly measured at room temperature)."}, "notes": ["The indices and the reflectance, at normal incidence, hold well below the gap and above the vibrations, and the polarisability is by Clausius and Mossotti's relation. A single permittivity is a mean over directions, and the single index and the reflectance follow from the mean electronic permittivity. The principal indices are listed lowest first, and the birefringence is their spread.", "Tensors have x along a and y in the plane of a and b, and a Born tensor is that of the atom at its site's listed position, with a row for each direction of the field. An element's sites are numbered in the structure's order.", "The listed frequencies are harmonic, at Γ and transverse, with each degenerate set given once. Stability away from Γ wasn't calculated.", "The remaining notes are on the crystal's structure and ground state.", "The gap of a halide in r²SCAN is typically 25 to 35% too narrow, by our tests."], "structure": {"cell": {"a": 4.017, "b": 5.687, "c": 12.008}, "sites": [["Sr", "4i", 0, 0, 0.335], ["Ca", "2a", 0, 0, 0], ["F", "4h", 0, 0.2637, 0.5], ["F", "8l", 0, 0.243, 0.161]], "relaxed_in": "r²SCAN", "starting_structure": "a calculated one, made by putting other elements into a structure from the Materials Project or the Crystallography Open Database and relaxing it with the learned potential PET-OMat"}, "values": {"static_permittivity": 7.05, "electronic_permittivity": 2.17, "ionic_permittivity": 4.88, "refractive_index": 1.47, "principal_refractive_indices": [1.473, 1.474, 1.475], "birefringence": 0.001, "reflectance_below_the_gap": 0.037, "electronic_polarisability_Å3_per_formula_unit": 9.2, "static_permittivity_tensor": [[7.35, 0, 0], [0, 6.93, 0], [0, 0, 6.88]], "electronic_permittivity_tensor": [[2.17, 0, 0], [0, 2.17, 0], [0, 0, 2.17]], "born_charges_e": [{"site": "Sr", "mean": 2.39, "tensor": [[2.39, 0, 0], [0, 2.4, 0], [0, 0, 2.39]]}, {"site": "Ca", "mean": 2.35, "tensor": [[2.35, 0, 0], [0, 2.34, 0], [0, 0, 2.36]]}, {"site": "F1", "mean": -1.18, "tensor": [[-1.17, 0, 0], [0, -1.19, 0], [0, 0, -1.19]]}, {"site": "F2", "mean": -1.19}], "infrared_active_frequencies_cm-1": [146, 160, 208, 216, 217, 222, 245, 247, 288, 318, 351], "permittivity_that_each_adds": [0.01, 0.02, 0.6, 0.43, 1.62, 0.33, 0.93, 0.8, 0.1, 0.03, 0.0], "other_optical_frequencies_cm-1": [117, 154, 175, 194, 201, 220, 244, 286, 297, 301, 302, 303, 352], "highest_polar_longitudinal_frequency_cm-1": 421}, "ground_state": {"method": "r²SCAN", "program": "dft", "energy_above_hull_meV_per_atom": 12, "magnetic_order": "none"}, "notes_on_the_results": {"notes": ["Of the 4.88 that the ions add to the mean permittivity, 1.62 comes from the vibration at 217 cm⁻¹ (kinetic energy 65% F, 19% Ca and 15% Sr), 0.93 from that at 245 cm⁻¹ (63% Ca and 36% F) and 0.80 from that at 247 cm⁻¹ (69% Ca and 31% F). The lowest vibration that adds 0.1 or more is at 208 cm⁻¹ (46% Sr, 34% F and 20% Ca), and adds 0.60. The polar vibrations' mean frequency, weighted by what each adds and taken over inverse squares, is 227 cm⁻¹.", "The lowest optical vibration's kinetic energy is 92% Sr, and the highest one's 99% F.", "The structure's symmetry forbids piezoelectricity."]}, "run_times": {"this_property": ["r²SCAN DFPT Γ-point phonons, permittivity and Born charges with their ground state (9 atoms, 64 k-points, further k-points of its own for the field's response): 16 s on 16 vCPUs (AMD EPYC)."]}}